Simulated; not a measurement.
{"formula": "Ti2IBrCl2", "space_group": "Pmn2_1", "property": "band gap", "method": {"name": "HSE06, without phonons or spin–orbit coupling, but for the values that name the coupling", "program": "dft", "known_error": "In our tests on 44 magnetic insulators of 3d metals, HSE06 missed the measured gap, mostly an edge of absorption, by 0.7 eV on average, and was usually too wide."}, "notes": ["Whether the gap is direct is judged in the zone of the magnetic cell, which is twice as large as the crystal's primitive cell and folds its bands.", "Excitations within a partly filled d shell can absorb light far below this gap.", "That is with the moments along c, and is only an estimate, since a magnet's band edges may be other states in the two methods.", "The remaining notes are on the crystal's structure and ground state.", "r²SCAN+U+rVV10 can choose the wrong magnetic order, or give one to a crystal that really has none."], "caution": "The crystal's structure or ground state is in some doubt; see the notes after the results.", "values": {"band_gap_eV": 2.58, "gap_type": "indirect", "least_direct_gap_eV": 2.71, "band_gap_with_spin_orbit_eV": 2.57, "sizes_of_the_largest_moments_within_atomic_spheres_μB": {"Ti": 1.56}}, "structure": {"cell": {"a": 3.888, "b": 6.657, "c": 12.99}, "sites": [["Ti", "2a", 0, -0.1168, 0.0005], ["Ti", "2a", 0, 0.613, 0.5], ["I", "2a", 0, 0.2203, 0.8591], ["Br", "2a", 0, 0.5482, 0.1202], ["Cl", "2a", 0, 0.2823, 0.4], ["Cl", "2a", 0, 0.9452, 0.5996]], "relaxed_in": "r²SCAN+U+rVV10 (U = 1.4 eV on Ti)", "starting_structure": "a calculated one from the Open Quantum Materials Database"}, "ground_state": {"method": "r²SCAN+U+rVV10", "program": "dft", "energy_above_hull_meV_per_atom": 22, "band_gap_eV": 2.08, "band_gap_with_spin_orbit_eV": 2.06, "magnetic_order": "antiferromagnetic"}, "notes_on_the_results": {"notes": ["The gap with spin–orbit coupling is HSE06's, less the 0.01 eV that the coupling takes from the gap in r²SCAN+U+rVV10 on this structure.", "The remaining notes are on the crystal's structure and ground state.", "The crystal's relaxation moved far from the starting structure.", "In its magnetic order, a distortion strains the crystal by up to 0.2% and shifts atoms by up to 0.02 Å, which is averaged out in the structure that is given."]}, "run_times": {"this_property": ["HSE06 single point with band energies (24 atoms, 12 k-points, bands at 6 k-points, spin-polarised): 2.1 min on 32 vCPUs (Intel Xeon)."]}}